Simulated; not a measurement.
{"formula": "La4GeAs2Te", "space_group": "P2/m", "property": "relaxed structure and formation energy", "method": {"name": "r²SCAN+rVV10", "program": "dft"}, "notes": ["A learned potential took the relaxation's first steps, and DFT finished it. No distortion of lower symmetry was looked for, except any that an order of spins or orbitals brings, so the crystal may be unstable against one.", "The values with spin–orbit coupling rest on a further run, with no atom moved. All the others leave it out.", "The hull is built from a list of measured and predicted phases of these elements, in the same method. Most of those were relaxed by a learned potential and then loosely by DFT, which in a few left the potential's cell as it was.", "The states at the Fermi level are averaged over about 0.1 eV.", "A label such as La1 counts that element's sites, in the structure's order.", "Our list of phases has no other structure of this formula, so none was compared."], "structure": {"cell": {"a": 7.68, "b": 4.415, "c": 7.69, "beta": 109.18}, "sites": [["La", "2m", 0.264, 0, 0.7663], ["La", "2n", 0.2563, 0.5, 0.2438], ["Ge", "1a", 0, 0, 0], ["As", "1e", 0.5, 0.5, 0], ["As", "1g", 0.5, 0, 0.5], ["Te", "1f", 0, 0.5, 0.5]], "relaxed_in": "r²SCAN+rVV10", "before_relaxation": {"source": "a calculated one from the Alexandria database", "space_group": "P2/m", "cell": {"a": 7.713, "b": 4.415, "c": 7.715, "beta": 109.09}, "sites": [["La", "2m", 0.2642, 0, 0.7658], ["La", "2n", 0.2573, 0.5, 0.2449], ["Ge", "1a", 0, 0, 0], ["As", "1e", 0.5, 0.5, 0], ["As", "1g", 0.5, 0, 0.5], ["Te", "1f", 0, 0.5, 0.5]]}}, "values": {"formation_energy_eV_per_atom": -1.642, "energy_above_hull_meV_per_atom": 28, "cohesive_energy_eV_per_atom": 5.34, "band_gap_eV": 0.0, "states_at_fermi_level_per_eV_per_atom": 0.15, "unenhanced_sommerfeld_coefficient_mJ_per_K2_per_mol_of_atoms": 0.36, "density_g_per_cm3": 6.11, "volume_Å3_per_atom": 30.78, "magnetic_order": "none", "formation_energy_with_spin_orbit_eV_per_atom": -1.643, "band_gap_with_spin_orbit_eV": 0.0, "states_at_fermi_level_with_spin_orbit_per_eV_per_atom": 0.16, "dimensions_of_bonding": 3, "is_polar": false, "nearest_neighbours_Å": {"La–As": 3.04, "La–Ge": 3.12, "La–Te": 3.21}, "neighbours": {"La1": "3 As (2 at 3.04 and 1 at 3.15 Å), 1 Ge at 3.12 Å and 2 Te at 3.23 Å", "La2": "3 As (1 at 3.05 and 2 at 3.14 Å), 2 Ge at 3.14 Å and 1 Te at 3.21 Å [LaAs₃Te, with angles of 89, 91 and 180°]", "Ge": "6 La (2 at 3.12 and 4 at 3.14 Å) [octahedron, angles 87 to 93°]", "As1": "6 La (4 at 3.04 and 2 at 3.05 Å)", "As2": "6 La (4 at 3.14 and 2 at 3.15 Å)", "Te": "6 La (2 at 3.21 and 4 at 3.23 Å)"}, "lowest_mixture_of_other_formulas": [{"formula": "La6As5Te", "space_group": "C2/m", "share_of_atoms": 0.553, "formation_energy_eV_per_atom": -1.87, "structure_is_from": "Alexandria"}, {"formula": "La8Ge3AsTe4", "space_group": "R-3m", "share_of_atoms": 0.316, "formation_energy_eV_per_atom": -1.612, "structure_is_from": "Alexandria"}, {"formula": "LaGe", "space_group": "Cmcm", "share_of_atoms": 0.132, "formation_energy_eV_per_atom": -0.961, "structure_is_from": "the Materials Project"}], "energy_above_that_mixture_meV_per_atom": 28}, "notes_on_the_results": {"notes": ["Through its 3 As and 2 Te, La1 shares edges with 8 La, and corners with 9 La (La–As/Te–La 90 to 180°). Through its 3 As and 1 Te, La2 shares edges with 5 La, and corners with 10 La (La–As/Te–La 89 to 180°). That count leaves out Ge.", "The formation energy is relative to double hcp La, diamond Ge, grey As and trigonal Te.", "No lower state came from starting with parallel or opposed spins.", "It has no gap, as the valence and conduction bands overlap, by at least 0.55 eV.", "With spin–orbit coupling it has no gap, as the valence and conduction bands overlap by at least 0.49 eV. Without it there is none, as they overlap by at least 0.55 eV. The two overlaps come from different k-points, so a change in them needn't all be the coupling's."], "on_the_method": {"known_error": "On compounds with a large volume per atom in our tests, it missed measured formation enthalpies by 0.06 eV per atom and volumes by 1.7% on average. Its competing phases and elements may have used any of our builds. Put on one zero, their energies agreed within 0.13 meV per atom in nine of ten, but about one magnetic run in fifty ended in another state."}}, "run_times": {"relaxation_and_ground_state": ["The learned potential PET-MAD, first guess at the structure, which DFT may not use (8 atoms): 11 s on 4 vCPUs (AMD EPYC).", "r²SCAN+rVV10 single point, 5 runs (8 atoms): from 11 s to 14 s (both of those: 140 k-points, light settings) on 4 vCPUs (AMD EPYC), summing to 65 s.", "r²SCAN+rVV10 single point, 8 runs: from 8 s (8 atoms, 120 k-points, spin-polarised, light settings) to 12 s (16 atoms, 70 k-points, spin-polarised, light settings) on 16 vCPUs (AMD EPYC), summing to 84 s.", "r²SCAN+rVV10 relaxation (8 atoms, 144 k-points, 4 steps): 12 s on 16 vCPUs (AMD EPYC).", "r²SCAN+rVV10 single point with band energies, 3 runs (8 atoms, 200 k-points): from 8 s (bands at 17 k-points) to 13 s (bands at 265 k-points) on 16 vCPUs (AMD EPYC), summing to 30 s.", "r²SCAN+rVV10 single point with density of states (8 atoms, 80 k-points, 640-point k-mesh for the density of states): 11 s on 16 vCPUs (AMD EPYC).", "r²SCAN+rVV10+SOC single point with density of states (8 atoms, 80 k-points, 640-point k-mesh for the density of states): 43 s on 16 vCPUs (AMD EPYC).", "r²SCAN+rVV10+SOC single point with band energies (8 atoms, 80 k-points, bands at 14 k-points): 15 s on 16 vCPUs (AMD EPYC).", "Together these used 57 vCPU-minutes."]}}